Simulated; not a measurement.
{"title": "Hf dissolved in Cu", "series": ["Guests in Cu, on the host's site", "Hf in elemental metals, on the host's site"], "method": "Plane-wave PAW DFT in our DFT code, in a neutral periodic cell of the ideal crystal, of fixed size, at 0 K, with no zero-point energy or spin–orbit coupling. The learned potential PET-MAD-S 1.6 proposed starting structures, and gives none of the values. r²SCAN relaxed them with quicker settings: a 2×2×2 k-mesh, a smearing of 0.2 eV, coarser grids, larger cores for a host's late metals, and plane waves that fade out around 390 eV. r²SCAN's energies are single points at those structures, on a 6×6×6 mesh (interpolated from a coarser one) with that cutoff at 450 eV and a search for lower electronic and magnetic states, and are extrapolated from a smearing of 0.1 eV to none. PBEsol, RPBE and optB86b-vdW gave single points on the coarse mesh, with spin only where r²SCAN has moments and with those structures stretched to each one's own lattice, and take r²SCAN's correction for the mesh.", "definitions": "A solution energy is that of putting one guest atom in the crystal, and is positive where that costs energy. The guest comes from hexagonal close-packed Hf. A removed host atom joins the host. A relaxation volume is by how much the defect would swell a free crystal, from the cell's pressure. The strain energy is roughly what that swelling would take off the solution energy, and hasn't been taken off. A route's highest saddle includes the making of any vacancy, and so is its activation energy in equilibrium, along its easiest direction. Routes and sites that aren't listed aren't compared, and may be lower.", "known_errors": "These solution energies haven't been checked against measurements. In metals, solutes' activation energies by vacancies were on average 6% off the measured ones, and their differences 74%. That misses our mark for the differences. In tests, a final mesh 1.6 times as dense moved 9 solution energies by 0.03 eV on average (0.9% of their size, and 0.06 eV at most). Cells of twice the size moved 15 solution energies by 0.05 eV on average (1.4% of their size, and 0.19 eV at most). VASP in our DFT code's place moved 9 solution energies by 0.01 eV on average (0.3% of their size, and 0.03 eV at most).", "host": {"name": "Cu", "structure": "face-centred cubic", "space_group": "Fm-3m (225)", "r²SCAN lattice constants, Å": [3.576, 3.576, 3.576], "r²SCAN bulk modulus, GPa": 162, "supercell": "108 sites, at least 10.73 Å from their images"}, "sites": {"on the Cu site": {"solution energy, eV": {"r²SCAN": 0.33, "PBEsol": 0.3, "RPBE": 0.27, "optB86b-vdW": 0.24}, "agreement": "r²SCAN, PBEsol, RPBE and optB86b-vdW put it from 0.24 to 0.33 eV, a spread of 27% of r²SCAN's value.", "in r²SCAN": {"guest's nearest atoms' distances, Å": {"Cu": [2.62, 2.62, 2.62, 2.62, 2.62, 2.62, 2.62, 2.62, 2.62, 2.62, 2.62, 2.62]}, "guest's Bader charge, e": 1.57, "guest's Bader volume, Å³": 12.4, "guest's moment, μB": 0.0, "relaxation volume, Å³": 10.8, "those distances in the perfect crystal, Å": {"Cu": [2.53, 2.53, 2.53, 2.53, 2.53, 2.53, 2.53, 2.53, 2.53, 2.53, 2.53, 2.53]}, "guest's distance from the site, Å": 0.0, "largest move of a host atom, Å": 0.09, "strain energy of the fixed cell, eV": 0.05, "atoms around the guest (x y z from it, Å)": "Cu -1.85 -1.85 0.00; Cu 0.00 -1.85 1.85; Cu -1.85 0.00 1.85; Cu -1.85 1.85 0.00; Cu 0.00 -1.85 -1.85; Cu -1.85 0.00 -1.86; Cu 1.85 -1.85 0.00; Cu 0.00 1.85 1.85; Cu 1.85 0.00 1.85; Cu 0.00 1.85 -1.85; Cu 1.85 1.85 0.00; Cu 1.85 0.00 -1.85"}}}, "compared": {"each route's highest saddle over the guest on its lowest site, eV": {"by vacancies": {"r²SCAN": 1.63, "PBEsol": 1.71, "RPBE": 1.39, "optB86b-vdW": 1.57}}}, "run_times": ["r²SCAN relaxation of the perfect supercell, in our DFT code (108 atoms): 44 s on 16 vCPUs (AMD EPYC).", "r²SCAN single points at the full cutoff, on the fine mesh with a search for lower electronic states, and on the coarse mesh, in our DFT code, 2 runs (108 atoms): 1,082 to 1,943 s each on 16 vCPUs (AMD EPYC, Intel Xeon).", "single points in PBEsol, RPBE, optB86b-vdW, in our DFT code, 2 runs (108 atoms): 160 to 343 s each on 8 vCPUs (AMD EPYC, Intel Xeon).", "relaxations of a reference crystal or molecule in each functional, in our DFT code, 4 runs (1 to 2 atoms): 7 to 24 s each on 8 vCPUs (AMD EPYC).", "a search for single sites' forms with the learned potential PET-MAD-S 1.6, which only proposes structures (108 atoms): 76 s on 4 vCPUs (AMD EPYC).", "r²SCAN relaxations of one site, in our DFT code (108 atoms): 54 s on 8 vCPUs (AMD EPYC)."]}